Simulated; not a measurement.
{"formula": "YFe10Si2", "space_group": "Immm", "property": "plasma frequency and Fermi velocity", "method": {"name": "r²SCAN", "program": "The DFT code and BoltzTraP2 26.3.1", "known_error": "In our tests on 28 metals, its plasma frequencies missed the measured ones by 13% in the median and were mostly too high, most of all in the magnets Fe and FeSn, at 1.7 and 2.6 times the measured."}, "notes": ["BoltzTraP2 interpolated the bands from 4508 irreducible k-points. The sums over the Fermi surface are at 300 K, without spin–orbit coupling. The plasma frequency is Drude's, unscreened. All electrons are taken to have one mean free path λ, which isn't calculated. Correlations that make electrons heavier are left out.", "These are the figures of the magnetic order that is given, and can change much with that order.", "The remaining notes are on the crystal's structure and ground state.", "r²SCAN puts the magnetic metals Cr, Fe and Co too low in energy beside many of their compounds, so one that has been made can seem unstable, most of all where that element is among its competing phases.", "r²SCAN can give a metal moments that are too large, or that the real one lacks, and can choose the wrong order."], "structure": {"cell": {"a": 4.776, "b": 8.366, "c": 8.423}, "sites": [["Y", "2a", 0, 0, 0], ["Fe", "4g", 0, 0.3557, 0], ["Fe", "4h", 0, 0.2843, 0.5], ["Fe", "4i", 0, 0, 0.3594], ["Fe", "8k", 0.25, 0.25, 0.25], ["Si", "4j", 0.5, 0, 0.2335]], "relaxed_in": "r²SCAN", "starting_structure": "a calculated one from the Materials Project"}, "values": {"plasma_frequency_eV": 3.48, "rms_fermi_velocity_1e5_m_per_s": 3.2, "resistivity_times_mean_free_path_1e-16_ohm_m2": 15.9, "lowest_plasma_frequency_eV": 3.27, "highest_plasma_frequency_eV": 3.76, "resistivity_times_mean_free_path_along_best_axis_1e-16_ohm_m2": 14.9, "resistivity_times_mean_free_path_along_worst_axis_1e-16_ohm_m2": 17.1, "spin_polarisation_of_current_percent": 61}, "ground_state": {"method": "r²SCAN", "program": "dft", "energy_above_hull_meV_per_atom": 38, "magnetic_order": "ferromagnetic"}, "notes_on_the_results": {"notes": ["The plasma frequency is 3.76 eV along b, 3.40 along c and 3.27 along a, with a root mean square of 3.48.", "The resistivity times λ is 14.9 × 10⁻¹⁶ Ω m² along b, 16.0 along c and 17.1 along a, with a harmonic mean of 15.9.", "The mean plasma frequency is 3.13 eV for the majority spin and 1.53 eV for the minority spin, which add in squares. In these sums the two spins have 0.20 and 0.39 states per eV and atom, with root-mean-square velocities of 4.92 and 1.73 × 10⁵ m/s. With one relaxation time, the current's spin polarisation is 61%, in favour of the majority spin."]}, "run_times": {"this_property": ["r²SCAN single point with band energies, 25 runs (13 atoms, 540 k-points, spin-polarised): from 29 s (bands at 200 k-points) to 67 s (bands at 346 k-points) on 16 vCPUs (AMD EPYC), summing to 20 min.", "BoltzTraP2, band interpolation and Boltzmann transport, 4 runs (13 atoms, 15 bands): from 5 s (89 irreducible k-points) to 23 s (1,408 irreducible k-points) on 4 vCPUs (AMD EPYC), summing to 43 s.", "BoltzTraP2, band interpolation and Boltzmann transport (13 atoms, 15 bands, 4,508 irreducible k-points): 89 s on 32 vCPUs (AMD EPYC).", "Together these used 6.1 vCPU-hours."]}}